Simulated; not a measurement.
{"formula": "Zr2MnZn3", "space_group": "R-3m", "property": "relaxed structure and formation energy", "method": {"name": "r²SCAN", "program": "dft", "known_error": "On magnetic metals in our tests, it missed measured formation enthalpies by 0.08 eV per atom and volumes by 2% on average. Its competing phases and elements may have used any of our builds. Put on one zero, their energies agreed within 0.13 meV per atom in nine of ten, but about one magnetic run in fifty ended in another state."}, "notes": ["A learned potential took the relaxation's first steps, and DFT finished it. No distortion of lower symmetry was looked for, except any that an order of spins or orbitals brings, so the crystal may be unstable against one.", "The hull is built from a list of measured and predicted phases of these elements, in the same method. Most of those were relaxed by a learned potential and then loosely by DFT, which in a few left the potential's cell as it was.", "In our tests the cohesive energies of 22 transition metals missed by 0.4 eV per atom on average, and a compound carries its elements' errors in proportion.", "The states at the Fermi level are averaged over about 0.1 eV.", "The formation energy is relative to ω-Zr (lower in r²SCAN than its usual form), antiferromagnetic δ-Mn (lower in r²SCAN than its usual form) and hcp Zn.", "Our list of phases has no other structure of this formula, so none was compared.", "r²SCAN can give a metal moments that are too large, or that the real one lacks, and can choose the wrong order."], "structure": {"cell": {"a": 5.199, "c": 12.846}, "sites": [["Zr", "6c", 0, 0, 0.3723], ["Mn", "3a", 0, 0, 0], ["Zn", "9d", 0.5, 0, 0.5]], "relaxed_in": "r²SCAN", "before_relaxation": {"source": "a calculated one from the Alexandria database", "space_group": "R-3m", "cell": {"a": 5.194, "c": 12.893}, "sites": [["Zr", "6c", 0, 0, 0.3736], ["Mn", "3a", 0, 0, 0], ["Zn", "9d", 0.5, 0, 0.5]]}}, "values": {"formation_energy_eV_per_atom": -0.328, "energy_above_hull_meV_per_atom": 0, "cohesive_energy_eV_per_atom": 3.5, "band_gap_eV": 0.0, "states_at_fermi_level_per_eV_per_atom": 0.83, "unenhanced_sommerfeld_coefficient_mJ_per_K2_per_mol_of_atoms": 1.96, "density_g_per_cm3": 7.18, "volume_Å3_per_atom": 16.7, "magnetic_order": "antiferromagnetic", "kind_of_order_is_decided_in_this_method": true, "net_moment_μB_per_formula_unit": 0.0, "dimensions_of_bonding": 3, "is_polar": false, "nearest_neighbours_Å": {"Zn–Zn": 2.6, "Mn–Zn": 2.61, "Zr–Zn": 3.04}, "neighbours": {"Zr": "9 Zn (3 at 3.04 and 6 at 3.07 Å), 3 Mn at 3.04 Å and 4 Zr (3 at 3.16 and 1 at 3.28 Å)", "Mn": "6 Zn at 2.61 Å and 6 Zr at 3.04 Å [icosahedron]", "Zn": "4 Zn at 2.60 Å, 2 Mn at 2.61 Å and 6 Zr (2 at 3.04 and 4 at 3.07 Å) [icosahedron]"}, "lowest_mixture_of_other_formulas": [{"formula": "ZrZn2", "space_group": "Fd-3m", "share_of_atoms": 0.75, "formation_energy_eV_per_atom": -0.374, "structure_is_from": "the Materials Project"}, {"formula": "ZrMn2", "space_group": "P6_3/mmc", "share_of_atoms": 0.25, "formation_energy_eV_per_atom": -0.171, "structure_is_from": "the Materials Project"}], "energy_above_that_mixture_meV_per_atom": -5}, "run_times": {"relaxation_and_ground_state": ["The learned potential PET-OMat, first guess at the structure, which DFT may not use (6 atoms): 8 s on 4 vCPUs (AMD EPYC).", "r²SCAN single point, 2 runs (6 atoms, spin-polarised): 57 s (98 k-points) and 2.0 min (7×7×7 k-mesh, light settings) on 4 vCPUs (AMD EPYC).", "r²SCAN relaxation, 3 runs (spin-polarised): from 9 s (12 atoms, 196 k-points, 5 steps) to 15 s (12 atoms, 200 k-points, 6 steps) on 16 vCPUs (AMD EPYC), summing to 34 s.", "r²SCAN single point, 5 runs (spin-polarised): from 10 s (6 atoms, 432 k-points, light settings) to 27 s (6 atoms, 1,024 k-points) on 4 vCPUs (AMD EPYC), summing to 74 s.", "r²SCAN single point, 3 runs (12 atoms, spin-polarised): from 7 s (200 k-points, light settings) to 10 s (500 k-points) on 16 vCPUs (AMD EPYC), summing to 27 s.", "r²SCAN single point with band energies (12 atoms, 500 k-points, bands at 150 k-points, spin-polarised): 24 s on 16 vCPUs (AMD EPYC).", "Together these used 40 vCPU-minutes."]}}